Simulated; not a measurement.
{"formula": "Sc2CoIr", "space_group": "Fm-3m", "property": "magnetic moments under pressure", "method": {"name": "r²SCAN, from cells of slightly less and more volume with the shape and atoms relaxed, at 0 K", "program": "dft", "known_error": "In our tests of r²SCAN on three strongly magnetic metals, the net moment's fall with pressure was within 12% of the measured one in two of them, but three times too small in YFe₂, and in 29 crystals whose d ln m/d ln V was 1 or more, another meta-GGA found no magnetic order in half, and typically differed by a factor of two in the rest."}, "notes": ["The values leave out spin–orbit coupling.", "The remaining notes are on the crystal's structure and ground state.", "r²SCAN can give a metal moments that are too large, or that the real one lacks, and can choose the wrong order."], "caution": "The crystal's structure or ground state is in some doubt; see the notes after the results.", "structure": {"cell": {"a": 6.37}, "sites": [["Sc", "8c", 0.25, 0.25, 0.25], ["Co", "4a", 0, 0, 0], ["Ir", "4b", 0.5, 0.5, 0.5]], "relaxed_in": "r²SCAN", "starting_structure": "a calculated one from the Open Quantum Materials Database"}, "values": {"log_moment_slope_with_log_volume": 1.44, "hydrostatic_bulk_modulus_GPa": 138}, "ground_state": {"method": "r²SCAN", "program": "dft", "energy_above_hull_meV_per_atom": 0, "magnetic_order": "antiferromagnetic"}, "notes_on_the_results": {"notes": ["With 2% less and more volume (steps of 0.02 in ln V), and the shape and atoms relaxed, in the same magnetic order, the pressure changes by +2.88 and −2.65 GPa, which is a bulk modulus of 138 GPa.", "The integral of the spin density's size, which is 0.52 μB per atom, changes by −2.92% when squeezed and by +2.86% when stretched, so d ln m/d ln V is 1.44.", "The remaining notes are on the crystal's structure and ground state.", "In its magnetic order, a distortion strains the crystal by up to 0.3%, which is averaged out in the structure that is given."]}, "run_times": {"this_property": ["r²SCAN relaxation in a fixed cell, 5 runs (8 atoms, 640 k-points, spin-polarised, 1 step): 9 to 15 s each on 16 vCPUs (AMD EPYC), summing to 64 s."]}}